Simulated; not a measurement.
{"formula": "Ru9Al3B8", "space_group": "P-62m", "property": "Bader charges", "method": {"name": "r²SCAN, with Bader's analysis of the density", "program": "our DFT code", "known_error": "In our tests on over 100 crystals, our DFT code's and VASP's mean charges of an element differed by 0.01 e in the median, and by about 0.3 e at most, in perchlorates, where our DFT code's match a calculation with all the electrons."}, "notes": ["Sites are numbered by element in the order of the structure's list, and are given only where an element's atoms differ by 0.05 e or more.", "A Bader charge is not an oxidation state: in a salt it's usually smaller, and in an alloy it also counts how the atoms share the space.", "Our own script averages the atoms' charges, and gives any maximum of the density on a bond between two like atoms of a non-metal or metalloid to those atoms.", "Electrons between the atoms, as in an electride, count as an atom's unless the density has a maximum there."], "values": {"mean_charges_e": {"Ru": -0.48, "Al": 2.12, "B": -0.25}, "charges_of_unlike_sites_e": {"Ru1": -0.35, "Ru2": -0.54, "B1": -0.29, "B2": -0.33, "B3": -0.15}, "mean_basin_volumes_Å3": {"Ru": 15.5, "Al": 5.2, "B": 6.9}}, "structure": {"cell": {"a": 9.117, "c": 2.919}, "sites": [["Ru", "3f", 0.1846, 0, 0], ["Ru", "6k", 0.1896, 0.7236, 0.5], ["Al", "3f", 0.4528, 0, 0], ["B", "2c", "1/3", "2/3", 0], ["B", "3f", 0.7174, 0, 0], ["B", "3g", 0.8278, 0, 0.5]], "relaxed_in": "r²SCAN", "starting_structure": "a calculated one from the Open Quantum Materials Database"}, "ground_state": {"method": "r²SCAN", "program": "our DFT code", "energy_above_hull_meV_per_atom": 30, "magnetic_order": "none"}, "run_times": {"this_property": ["Our DFT code, r²SCAN single point with Bader charges (20 atoms, 612 k-points): 35 s on 16 vCPUs (AMD EPYC)."]}}